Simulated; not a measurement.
{"formula": "Na2NpF6", "space_group": "C2", "property": "band gap", "method": {"name": "HSE06, without phonons or spin–orbit coupling", "program": "dft", "known_error": "We have no test on such magnets, and in our tests on four magnetic dioxides of actinides HSE06 missed the measured gap by 0.3 eV on average."}, "notes": ["Whether the gap is direct is judged in the zone of the magnetic cell, which is twice as large as the crystal's primitive cell and folds its bands.", "Spin–orbit coupling, which is left out, splits a partly filled f shell, and may change this gap markedly.", "The remaining notes are on the crystal's structure and ground state.", "A partly filled 5f shell has several states in r²SCAN, and a calculation can end in one that is up to 0.1 eV per atom above the lowest, with another gap and another ranking of the magnetic orders. An order of the 5f electrons can distort a crystal far more here than it really does: in our tests it strained a cubic one by 3.5%.", "The ground state's moments on neptunium are the spins alone, without the orbital moments that spin–orbit coupling brings. The real moments on neptunium, and their order, may be quite different, or they may vanish.", "r²SCAN puts the filled 5f levels of neptunium too high and the empty ones too low, so the real gap may be much wider than r²SCAN's, as it was by 1.5 to 2 eV in our tests of three dioxides.", "r²SCAN can choose the wrong magnetic order, or give one to a crystal that really has none."], "caution": "The crystal's structure or ground state is in some doubt; see the notes after the results.", "values": {"band_gap_eV": 4.07, "gap_type": "indirect, but nearly direct", "least_direct_gap_eV": 4.08, "band_gap_with_spin_orbit_eV": null}, "structure": {"cell": {"a": 12.62, "b": 5.933, "c": 7.384, "beta": 125.78}, "sites": [["Na", "4c", 0.1664, 0, 0.1655], ["Na", "4c", 0.1667, 0.0013, 0.6987], ["Np", "4c", 0.0068, 0.5014, 0.2568], ["F", "2a", 0, 0.2518, 0], ["F", "2b", 0, 0.2515, 0.5], ["F", "4c", 0.0019, 0.8773, 0.7547], ["F", "4c", 0.1249, 0.6253, 0.1226], ["F", "4c", 0.1245, 0.628, 0.6269], ["F", "4c", 0.1863, 0.3144, 0.9355], ["F", "4c", 0.1913, 0.3157, 0.4419]], "relaxed_in": "r²SCAN", "starting_structure": "a calculated one from the Alexandria database"}, "ground_state": {"method": "r²SCAN", "program": "dft", "energy_above_hull_meV_per_atom": 6, "band_gap_eV": 1.65, "band_gap_with_spin_orbit_eV": 1.57, "magnetic_order": "antiferromagnetic", "kind_of_order_is_decided_in_this_method": false}, "notes_on_the_results": {"notes": ["HSE06 with spin–orbit coupling isn't set up here for magnets. The change that the coupling makes in r²SCAN would leave a gap of 3.98 eV, but what it does to this partly filled shell there needn't hold in HSE06.", "The remaining notes are on the crystal's structure and ground state.", "The crystal's relaxation began in space group P321 with 9 atoms in the primitive cell, and didn't keep that symmetry.", "The crystal lies 6 meV per atom above another structure of this formula, one from our own calculations in space group Immm.", "The magnetic order is undecided, since the lowest states are too close to rank with confidence."]}, "run_times": {"this_property": ["HSE06 single point with band energies, 2 runs (36 atoms, 18 k-points, bands at 7 k-points, spin-polarised): 72 min to 2.0 h each on 16 vCPUs (AMD EPYC).", "PBEsol+U single point, 2 runs (36 atoms, 8 k-points, spin-polarised): 29 s to 1.8 min each on 4 vCPUs (Intel Xeon).", "PBEsol+U search for the lowest filling of the orbitals (36 atoms, 8 k-points, spin-polarised, light settings): 4.4 min on 4 vCPUs (AMD EPYC).", "Together these used 52 vCPU-hours."]}}